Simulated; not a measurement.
{"formula": "Pu2RuPb", "space_group": "P4/mmm", "property": "plasma frequency and Fermi velocity", "method": {"name": "r²SCAN", "program": "The DFT code and BoltzTraP2 26.3.1", "known_error": "In our tests on 28 metals, its plasma frequencies missed the measured ones by 13% in the median and were mostly too high, most of all in the magnets Fe and FeSn, at 1.7 and 2.6 times the measured."}, "notes": ["BoltzTraP2 interpolated the bands from 3270 irreducible k-points. The sums over the Fermi surface are at 300 K, without spin–orbit coupling, averaged over magnetic domains. The plasma frequency is Drude's, unscreened. All electrons are taken to have one mean free path λ, which isn't calculated. Correlations that make electrons heavier are left out.", "In reality an actinide's 5f bands are much changed by spin–orbit coupling and by correlation, which are left out, so these figures are only a rough guide wherever those bands reach the Fermi level.", "These are the figures of the magnetic order that is given, and can change much with that order.", "The remaining notes are on the crystal's structure and ground state.", "A partly filled 5f shell has several states in r²SCAN, and a calculation can end in one that is up to 0.1 eV per atom above the lowest, with another gap and another ranking of the magnetic orders. In our tests, r²SCAN's volumes for metals with moments on plutonium ran from 6% too small to 10% too large.", "The ground state's moments on plutonium are the spins alone, without the orbital moments that spin–orbit coupling brings. The real moments on plutonium, and their order, may be quite different, and in many such metals they vanish.", "DFT can miss strong correlation in the 5f bands of plutonium, so the real states at the Fermi level may be quite different.", "r²SCAN can give a metal moments that are too large, or that the real one lacks, and can choose the wrong order."], "caution": "The crystal's structure or ground state is in some doubt; see the notes after the results.", "structure": {"cell": {"a": 3.318, "c": 8.736}, "sites": [["Pu", "2g", 0, 0, 0.2011], ["Ru", "1c", 0.5, 0.5, 0], ["Pb", "1d", 0.5, 0.5, 0.5]], "relaxed_in": "r²SCAN", "starting_structure": "a calculated one from the Open Quantum Materials Database"}, "values": {"plasma_frequency_eV": 2.18, "rms_fermi_velocity_1e5_m_per_s": 2.25, "resistivity_times_mean_free_path_1e-16_ohm_m2": 27.2, "lowest_plasma_frequency_eV": 1.7, "highest_plasma_frequency_eV": 2.39, "resistivity_times_mean_free_path_along_best_axis_1e-16_ohm_m2": 23.0, "resistivity_times_mean_free_path_along_worst_axis_1e-16_ohm_m2": 42.9}, "ground_state": {"method": "r²SCAN", "program": "dft", "energy_above_hull_meV_per_atom": 46, "magnetic_order": "antiferromagnetic"}, "notes_on_the_results": {"notes": ["The plasma frequency is 2.39 eV in the ab plane and 1.70 along c, with a root mean square of 2.18. On their own k-mesh, these sums have 0.86 states per eV and atom at the Fermi level.", "The resistivity times λ is 23.0 × 10⁻¹⁶ Ω m² in the ab plane and 42.9 along c, with a harmonic mean of 27.2.", "The remaining notes are on the crystal's structure and ground state.", "In its magnetic order, a distortion strains the crystal by up to 1.4%, which is averaged out in the structure that is given."]}, "run_times": {"this_property": ["r²SCAN single point with band energies, 15 runs (8 atoms, 1,152 k-points, spin-polarised): from 56 s (bands at 196 k-points) to 7.5 min (bands at 545 k-points) on 16 vCPUs, summing to 33 min.", "BoltzTraP2, band interpolation and Boltzmann transport, 4 runs (8 atoms, 20 bands): from 4 s (79 irreducible k-points) to 12 s (1,218 irreducible k-points) on 4 vCPUs (AMD EPYC), summing to 27 s.", "BoltzTraP2, band interpolation and Boltzmann transport (8 atoms, 20 bands, 3,270 irreducible k-points): 52 s on 32 vCPUs (AMD EPYC).", "Together these used 9.2 vCPU-hours."]}}